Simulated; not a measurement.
{"formula": "CuGaCrO4", "space_group": "P4_122", "property": "refractive index and optical absorption", "method": {"name": "r²SCAN+U by independent particles, moved to HSE06's gap, without excitons, local fields, phonons or spin–orbit coupling", "program": "dft", "known_error": "We have no test on magnets, and in our tests on 54 other crystals with direct gaps over 1.2 eV, it missed the refractive index measured below the gap by 3% on average."}, "notes": ["HSE06 can hold up moments and open a false gap in a compound that is really a metal, as many with one d electron or a mixed valence are.", "The onsets share the error of HSE06's gap. In our tests on 44 magnetic insulators of 3d metals, HSE06 missed the measured gap, mostly an edge of absorption, by 0.7 eV on average, and was usually too wide.", "Coordinates of k are in the reciprocal axes of the conventional cell.", "The remaining notes are on the crystal's structure and ground state.", "r²SCAN binds monovalent Cu in oxides too weakly against divalent Cu and the metal, by about 0.1 eV for each Cu atom in our test against measurement. So it makes Cu₂O unstable against CuO and Cu, though the real one is stable.", "r²SCAN+U can choose the wrong magnetic order, or give one to a crystal that really has none."], "caution": "Some of these results are doubtful; see the notes after them.", "structure": {"cell": {"a": 6.039, "c": 7.821}, "sites": [["Cu", "4c", 0.2522, 0.2522, 0.375], ["Ga", "4a", 0, 0.2491, 0], ["Cr", "4b", 0.5, 0.2509, 0], ["O", "8d", 0.0349, 0.2508, 0.7491], ["O", "8d", 0.2513, 0.4655, 0.0014]], "relaxed_in": "r²SCAN+U (U = 1 eV on Cr)", "starting_structure": "a calculated one from the Open Quantum Materials Database"}, "values": {"refractive_index_at_long_wavelengths": 2.31, "electronic_permittivity": 5.35, "refractive_index_at_589_nm": 2.71, "refractive_index_at_589_nm_by_polarisation": {"across c": 2.7, "along c": 2.75}, "birefringence_at_long_wavelengths": 0.039, "birefringence_at_589_nm": 0.049, "abbe_number": null, "onset_of_direct_absorption_at_1_per_μm_eV": 2.36, "onset_above_band_gap_eV": 0.0, "onset_of_direct_absorption_at_10_per_μm_eV": 2.44, "direct_absorption_at_589_nm_per_μm": 0, "efficiency_of_an_ideal_solar_cell_0.5_μm_thick_by_direct_absorption_percent": 15.1}, "ground_state": {"method": "r²SCAN+U", "program": "dft", "energy_above_hull_meV_per_atom": 44, "magnetic_order": "ferrimagnetic"}, "notes_on_the_results": {"notes": ["Every transition is moved up by 1.95 eV, which makes the least direct gap 2.36 eV, as in HSE06. That is also its band gap.", "The transition across r²SCAN+U's least direct gap, at a point near k = (0, 0, 0.08), is weak: its Kane energy 2|p|²/m is 0.01 eV, as a mean over polarisations (0.02 across c and 0.00 along c). That is summed over the 2 transitions within about 0.03 eV of the lowest. The first transition at that point whose mean Kane energy is 1 eV or more lies 2.96 eV higher. But absorption is strong just above that gap, so the transition across the least direct gap doesn't describe the edge.", "The polarisations' onsets lie close together: their spread, from where one reaches 1 per μm to where all do, is 0.03 eV.", "Up to 9 eV, the mean ε₂, smoothed by 0.1 eV, has peaks of 7.0 at 2.6 eV, 3.0 at 6.6 eV and 4.9 at 8.4 eV.", "The mean index rises by 0.5480 from 656 to 486 nm, for an Abbe number of 3.1, which doesn't count, since the crystal absorbs at or near those wavelengths.", "Sunlight (AM1.5G) offers 8.0 mA/cm² above the band gap of 2.36 eV, of which a film 500 nm thick on a mirror, with no reflection at its front, absorbs 8.0. With only the radiative loss of a perfect absorber with that gap, a film's efficiency would be 15.1%. That is as uncertain as the absorption near the edge.", "The shift exceeds the gap that it corrects, so the strength of the absorption near the edge is uncertain. Where that absorption is strong, the index is uncertain too, even at long wavelengths. In a magnet one shift for all transitions is crude, and those within an ion's own shell, which colour many such crystals, are missing.", "The remaining notes are on the crystal's structure and ground state.", "The crystal has moments on Cu, which has no U, and in our tests on such compounds the gap in r²SCAN+U was typically a third of HSE06's."]}, "run_times": {"this_property": ["HSE06 single point with band energies (28 atoms, 32 k-points, bands at 4 k-points, spin-polarised): 80 s on 16 vCPUs (AMD EPYC).", "r²SCAN+U single point with independent-particle optics (28 atoms, 150 k-points, 75-point k-mesh for the optics, 233 bands, k·p interpolation between the k-points, spin-polarised): 49 s on 16 vCPUs (AMD EPYC).", "r²SCAN+U single point with independent-particle optics (28 atoms, 150 k-points, 1 k-point for the optics, 52 empty bands, spin-polarised): 2.3 min on 16 vCPUs (Intel Xeon).", "Together these used 71 vCPU-minutes."]}}